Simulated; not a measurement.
{"formula": "C9H10", "space_group": "P2_1/c", "property": "relaxed structure and formation energy", "method": {"name": "r²SCAN+rVV10", "program": "dft", "known_error": "On molecular and organic crystals with hydrogen in our tests, none with a Hubbard U, it put 14 formation energies 0.1 eV per atom below their measured enthalpies, and made volumes 5% too small, on average. Its competing phases and elements may have used any of our builds. Put on one zero, their energies agreed within 0.13 meV per atom in nine of ten, but about one magnetic run in fifty ended in another state."}, "notes": ["The hull is built from a list of measured and predicted phases of these elements, in the same method. Most of those were relaxed by a learned potential and then loosely by DFT, which in a few left the potential's cell as it was.", "The formation energy leaves out zero-point energy, which matters with so much hydrogen.", "The cohesive energy is relative to free atoms, and not to free molecules.", "An organic compound can lie far above the hull and still keep, since its bonds change only over high barriers.", "The groups are judged by their atoms' distances, and leave out bonds to metals.", "A label such as C1 counts that element's sites, in the structure's order.", "The formation energy is relative to graphite and H₂ molecules.", "Our list of phases has no other structure of this formula, so none was compared.", "In a crystal of molecules, the gap in r²SCAN+rVV10 was typically 35 to 45% narrower than by G₀W₀ in our tests."], "structure": {"cell": {"a": 5.512, "b": 7.735, "c": 16.06, "beta": 106.83}, "sites": [["C", "4e", 0.0127, 0.1585, 0.0997], ["C", "4e", 0.0559, 0.2353, 0.2488], ["C", "4e", 0.0824, 0.7379, 0.3387], ["C", "4e", 0.2476, 0.0767, 0.1266], ["C", "4e", 0.2925, 0.1532, 0.2769], ["C", "4e", 0.3279, 0.2492, 0.4315], ["C", "4e", 0.3459, 0.5632, 0.0989], ["C", "4e", 0.3857, 0.0743, 0.2137], ["C", "4e", 0.4367, 0.1509, 0.3702], ["H", "4e", -0.0233, 0.2014, 0.7952], ["H", "4e", 0.0929, 0.6614, 0.4687], ["H", "4e", 0.1409, 0.1996, 0.4303], ["H", "4e", 0.2642, 0.6967, 0.8582], ["H", "4e", 0.2487, 0.5631, 0.0298], ["H", "4e", 0.2607, 0.4872, 0.1396], ["H", "4e", 0.3248, 0.0152, 0.0792], ["H", "4e", 0.2998, 0.1142, 0.9135], ["H", "4e", 0.4505, 0.2393, 0.4981], ["H", "4e", 0.4313, 0.5109, 0.2677]], "relaxed_in": "r²SCAN+rVV10", "before_relaxation": {"source": "a measured one from the Crystallography Open Database", "space_group": "P2_1/c", "cell": {"a": 5.795, "b": 7.829, "c": 16.539, "beta": 107.25}, "sites": [["C", "4e", 0.0231, 0.1603, 0.1018], ["C", "4e", 0.0661, 0.2391, 0.2451], ["C", "4e", 0.0659, 0.7404, 0.3398], ["C", "4e", 0.2424, 0.0778, 0.1284], ["C", "4e", 0.2872, 0.1575, 0.2739], ["C", "4e", 0.3313, 0.239, 0.4251], ["C", "4e", 0.3538, 0.5716, 0.1078], ["C", "4e", 0.3729, 0.0765, 0.2135], ["C", "4e", 0.4288, 0.156, 0.365], ["H", "4e", 0.003, 0.204, 0.7847], ["H", "4e", 0.066, 0.6618, 0.4565], ["H", "4e", 0.1713, 0.1918, 0.4205], ["H", "4e", 0.2178, 0.7033, 0.8576], ["H", "4e", 0.2678, 0.5681, 0.0492], ["H", "4e", 0.2896, 0.5167, 0.1477], ["H", "4e", 0.3045, 0.0216, 0.0884], ["H", "4e", 0.3172, 0.1382, 0.9133], ["H", "4e", 0.4389, 0.2199, 0.4825], ["H", "4e", 0.4759, 0.5192, 0.269]]}}, "values": {"formation_energy_eV_per_atom": -0.027, "energy_above_hull_meV_per_atom": 142, "cohesive_energy_eV_per_atom": 4.91, "band_gap_eV": 3.3, "gap_is_direct": true, "least_direct_gap_eV": 3.3, "density_g_per_cm3": 1.2, "volume_Å3_per_atom": 8.62, "magnetic_order": "none", "covalent_groups_of_non_metals_per_formula_unit": {"C9H10": 1}, "dimensions_of_bonding": 0, "is_polar": false, "nearest_neighbours_Å": {"C–H": 1.08, "C–C": 1.34}, "neighbours": {"C1, C2, C3, C4 and C8": "1 H at 1.08 Å and 2 C at 1.38 to 1.40 Å (C–C–C 119 to 121°)", "C5 and C9": "3 C at 1.34 to 1.50 Å", "C6": "3 H (2 at 1.09 and 1 at 1.10 Å) and 1 C at 1.50 Å", "C7": "2 H at 1.08 Å (116° apart) and 1 C at 1.34 Å", "H1, H2, H3, H4, H5, H6, H7, H8, H9 and H10": "1 C at 1.08 to 1.10 Å"}, "lowest_mixture_of_other_formulas": [{"formula": "CH4", "space_group": "I-43m", "share_of_atoms": 0.658, "formation_energy_eV_per_atom": -0.258, "structure_is_from": "the Materials Project"}, {"formula": "C", "share_of_atoms": 0.342}], "energy_above_that_mixture_meV_per_atom": 142}, "measured": ["Measured at 180 K: a = 5.795 Å, b = 7.829 Å, c = 16.539 Å and β = 107.25° (Bond and Davies, Acta Crystallographica E, 2002; COD 2200864). The relaxed volume is 8.5% smaller. In the measured cell, the relaxed fractional coordinates put every atom but H within 0.16 Å of its measured place, and every H within 0.31 Å. A measured place of H is often rough, above all where it was found with X-rays, which hardly see H and put it too near the atom that it is bonded to.", "Measured: volume 9.43 Å³/atom (180 K, diffraction).", "Measured: volume 8.95 Å³/atom (298 K, diffraction)."], "notes_on_the_results": {"notes": ["DFT reaches this structure both by itself and after a learned potential has taken the relaxation's first steps. No distortion of lower symmetry was looked for, except any that an order of spins or orbitals brings, so the crystal may be unstable against one.", "Its volume ends 9% smaller than in the measured structure from which it began. The calculation leaves out thermal and zero-point expansion.", "The strongest bonds, judged by their lengths, form separate C₉H₁₀ groups, and the shortest contact between those is H–H at 2.27 Å. Between atoms other than H it is C–C at 3.51 Å.", "No moments survive from a start with parallel spins.", "The band gap is direct, at the zone-boundary point k = (0.5, 0, 0). The valence bands are as high at a point near k = (0.47, 0, −0.47), to within 0.01 eV. Here k is in the reciprocal axes of the conventional cell."]}, "run_times": {"relaxation_and_ground_state": ["The learned potential PET-MAD, first guess at the structure, which DFT may not use (76 atoms): 52 s on 4 vCPUs (AMD EPYC).", "r²SCAN+rVV10 single point, 2 runs (76 atoms, 12 k-points, spin-polarised): 14 to 22 s each on 16 vCPUs (Intel Xeon).", "r²SCAN+rVV10 relaxation, 4 runs (76 atoms): from 28 s (8 k-points, 12 steps) to 40 s (12 k-points, 16 steps) on 16 vCPUs (Intel Xeon), summing to 2.1 min.", "r²SCAN+rVV10 single point with band energies, 3 runs (76 atoms, 16 k-points): from 5 s (bands at 10 k-points) to 23 s (bands at 27 k-points) on 16 vCPUs, summing to 40 s.", "Together these used 58 vCPU-minutes."]}}